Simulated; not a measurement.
{"formula": "Hf2PtGa2", "space_group": "P4/mbm", "property": "Bader charges", "method": {"name": "r²SCAN, with Bader's analysis of the density", "program": "our DFT code", "known_error": "In our tests on over 100 crystals, our DFT code's and VASP's mean charges of an element differed by 0.01 e in the median, and by about 0.3 e at most, in perchlorates, where our DFT code's match a calculation with all the electrons."}, "notes": ["A Bader charge is not an oxidation state: in a salt it's usually smaller, and in an alloy it also counts how the atoms share the space.", "Our own script averages the atoms' charges, and gives any maximum of the density on a bond between two like atoms of a non-metal or metalloid to those atoms.", "Electrons between the atoms, as in an electride, count as an atom's unless the density has a maximum there.", "The values leave out spin–orbit coupling."], "values": {"mean_charges_e": {"Hf": 1.5, "Pt": -1.72, "Ga": -0.63}, "mean_basin_volumes_Å3": {"Hf": 14.9, "Pt": 24.6, "Ga": 16.2}}, "structure": {"cell": {"a": 6.458, "c": 4.158}, "sites": [["Hf", "4g", 0.1714, 0.6714, 0], ["Pt", "2b", 0, 0, 0.5], ["Ga", "4h", 0.3651, 0.8651, 0.5]], "relaxed_in": "r²SCAN", "starting_structure": "a calculated one from the Alexandria database"}, "ground_state": {"method": "r²SCAN", "program": "our DFT code", "energy_above_hull_meV_per_atom": 28, "magnetic_order": "none"}, "run_times": {"this_property": ["Our DFT code, r²SCAN single point with Bader charges (10 atoms, 504 k-points): 49 s on 4 vCPUs (Intel Xeon)."]}}